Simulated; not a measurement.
{"formula": "LaAcO2(O2)", "space_group": "Cm", "property": "relaxed structure and formation energy", "method": {"name": "r²SCAN", "program": "dft", "known_error": "On oxides and halides in our tests, it missed measured formation enthalpies by 0.07 eV per atom and volumes by 1% on average."}, "notes": ["A learned potential took the relaxation's first steps, and DFT finished it. No distortion of lower symmetry was looked for, except any that an order of spins or orbitals brings, so the crystal may be unstable against one.", "The values with spin–orbit coupling rest on a further run, with no atom moved. All the others leave it out.", "The hull is built from a list of measured and predicted phases of these elements, in the same method. Most of those were relaxed by a learned potential and then loosely by DFT, which in a few left the potential's cell as it was.", "A label such as O1 counts that element's sites, in the structure's order.", "The formation energy is relative to double hcp La, fcc Ac and O₂ molecules.", "Our list of phases has no other structure of this formula, so none was compared.", "Actinium has no stable isotope, so this crystal is radioactive.", "The gap in r²SCAN is typically 20 to 30% too narrow, by our tests."], "values": {"formation_energy_eV_per_atom": -3.106, "energy_above_hull_meV_per_atom": 8, "cohesive_energy_eV_per_atom": 6.24, "band_gap_eV": 3.85, "gap_is_direct": false, "least_direct_gap_eV": 4.15, "density_g_per_cm3": 7.27, "volume_Å3_per_atom": 16.36, "magnetic_order": "none", "formation_energy_with_spin_orbit_eV_per_atom": -3.104, "band_gap_with_spin_orbit_eV": 3.82, "least_direct_gap_with_spin_orbit_eV": 4.12, "dimensions_of_bonding": 3, "is_polar": true, "nearest_neighbours_Å": {"O–O": 1.49, "La–O": 2.42, "Ac–O": 2.47}, "neighbours": {"La": "8 O at 2.42 to 2.72 Å [distorted LaO₈ cube]", "Ac": "8 O at 2.47 to 2.75 Å", "O1": "1 La at 2.42 Å and 3 Ac at 2.47 Å", "O2": "3 La at 2.44 Å and 1 Ac at 2.55 Å", "O3": "1 O at 1.49 Å, 1 Ac at 2.66 Å and 3 La (2 at 2.68 and 1 at 2.72 Å)", "O4": "1 O at 1.49 Å, 1 La at 2.59 Å and 3 Ac (2 at 2.72 and 1 at 2.75 Å)"}, "shortest_distances_of_other_pairs_Å": {"La–Ac": 3.91}, "lowest_mixture_of_other_formulas": [{"formula": "Ac2O2(O2)", "space_group": "C2/m", "share_of_atoms": 0.5, "formation_energy_eV_per_atom": -3.087, "structure_is_by_analogy": true}, {"formula": "La2O2(O2)", "space_group": "C2/m", "share_of_atoms": 0.5, "formation_energy_eV_per_atom": -3.141, "structure_is_by_analogy": true}], "energy_above_that_mixture_meV_per_atom": 8}, "structure": {"cell": {"a": 6.935, "b": 4.206, "c": 6.79, "beta": 97.61}, "sites": [["La", "2a", 0, 0, 0], ["Ac", "2a", 0.4005, 0, 0.4638], ["O", "2a", 0.0447, 0, 0.3603], ["O", "2a", 0.3527, 0, 0.0852], ["O", "2a", 0.6299, 0, 0.81], ["O", "2a", 0.7724, 0, 0.6644]], "relaxed_in": "r²SCAN", "before_relaxation": {"source": "a calculated one from the Alexandria database", "space_group": "Cm", "cell": {"a": 6.952, "b": 4.215, "c": 6.83, "beta": 97.68}, "sites": [["La", "2a", 0, 0, 0], ["Ac", "2a", 0.4011, 0, 0.4624], ["O", "2a", 0.0452, 0, 0.3588], ["O", "2a", 0.3527, 0, 0.0848], ["O", "2a", 0.6284, 0, 0.8085], ["O", "2a", 0.7739, 0, 0.6635]]}}, "notes_on_the_results": {"notes": ["Through its 8 O, La shares edges with 6 La and 6 Ac. Through its 8 O, Ac shares edges with 6 La and 6 Ac.", "The relaxed crystal is itself among the listed phases, one from Alexandria.", "No moments survive from a start with parallel spins.", "The band gap is indirect, from a point near k = (0.7, 0, 0.37) to a point near k = (0.17, 0, −0.33). The least direct gap lies at a point near k = (0.34, 0, −0.14). Here k is in the reciprocal axes of the conventional cell."]}, "run_times": {"relaxation_and_ground_state": ["The learned potential PET-MAD, first guess at the structure, which DFT may not use (6 atoms): 9 s on 4 vCPUs (Intel Xeon).", "r²SCAN single point, 3 runs (6 atoms): from 10 s (64 k-points) to 39 s (405 k-points) on 4 vCPUs (Intel Xeon), summing to 87 s.", "r²SCAN relaxation (6 atoms, 108 k-points, 8 steps): 1.7 min on 4 vCPUs (Intel Xeon).", "r²SCAN single point with band energies, 3 runs (6 atoms, 96 k-points): from 8 s (bands at 10 k-points) to 27 s (bands at 165 k-points) on 4 vCPUs (Intel Xeon), summing to 52 s.", "r²SCAN+SOC single point with band energies (6 atoms, 64 k-points, bands at 14 k-points): 45 s on 4 vCPUs (Intel Xeon).", "Together these used 20 vCPU-minutes."]}}